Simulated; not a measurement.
{"formula": "K2TlCu2Cl6", "space_group": "P-1", "property": "band gap", "method": {"name": "HSE06, without phonons or spin–orbit coupling", "program": "dft", "known_error": "In our tests HSE06 and r²SCAN disagreed on which magnets are half-metals, as on Co₂MnSi and Co₂FeSi, and we have no test of one spin's gap against measurement."}, "notes": ["HSE06 exaggerates a metal's splitting of the spins, and can make a half-metal of one that really has no such gap, or no moments.", "The calculation keeps the crystal's symmetry, so it could miss a gap that needs orbitals or charges to order, or atoms to pair.", "The remaining notes are on the crystal's structure and ground state.", "r²SCAN binds monovalent Cu in halides too weakly against divalent Cu and the metal, by 0.3 to 0.5 eV for each Cu atom in our tests against measurement. So it makes the real CuCl, CuBr and CuI unstable, and halides with less Cu too stable.", "Without a U, r²SCAN+rVV10 can turn an insulating oxide or halide with moments into a metal.", "r²SCAN+rVV10 can give a metal moments that are too large, or that the real one lacks, and can choose the wrong order."], "values": {"band_gap_eV": 0.0, "gap_of_one_spin_eV": 4.75, "sizes_of_the_largest_moments_within_atomic_spheres_μB": {"Cu": 0.43}}, "structure": {"cell": {"a": 7.674, "b": 8.023, "c": 11.109, "alpha": 77.87, "beta": 86.89, "gamma": 63.65}, "sites": [["K", "2i", 0.0141, 0.4107, 0.3123], ["K", "2i", 0.3246, 0.7955, 0.1027], ["Tl", "2i", 0.3193, 0.932, 0.6872], ["Cu", "2i", 0.154, 0.2958, 0.0387], ["Cu", "2i", 0.3385, 0.7075, 0.4616], ["Cl", "2i", 0.0486, 0.72, 0.4125], ["Cl", "2i", 0.0587, 0.805, 0.8836], ["Cl", "2i", 0.2719, 0.182, 0.8707], ["Cl", "2i", 0.3306, 0.9828, 0.3692], ["Cl", "2i", 0.3418, 0.3894, 0.1162], ["Cl", "2i", 0.4171, 0.5057, 0.6468]], "relaxed_in": "r²SCAN+rVV10", "starting_structure": "a calculated one from the Alexandria database"}, "ground_state": {"method": "r²SCAN+rVV10", "program": "dft", "energy_above_hull_meV_per_atom": 47, "band_gap_eV": 0.0, "band_gap_with_spin_orbit_eV": 0.0, "magnetic_order": "ferromagnetic"}, "notes_on_the_results": {"notes": ["It is a half-metal in HSE06: the majority spin has a gap of 4.75 eV, with the Fermi level about 1.0 eV above the gap's lower edge.", "In r²SCAN+rVV10 it is a half-metal too.", "The remaining notes are on the crystal's structure and ground state.", "The crystal's relaxation began in space group C2/m with 11 atoms in the primitive cell, and didn't keep that symmetry.", "The ground state's Fermi level lies about 0.2 eV below a gap of about 3.1 eV, with 2 holes between them for every 22 atoms."]}, "run_times": {"this_property": ["HSE06 single point with band energies, 2 runs (22 atoms, 18 k-points, bands at 12 k-points, spin-polarised): 2.4 to 2.5 min each on 32 vCPUs (Intel Xeon).", "PBEsol+U single point, 2 runs (22 atoms, 6 k-points, spin-polarised): 17 to 18 s each on 4 vCPUs (Intel Xeon).", "PBEsol+U search for the lowest filling of the orbitals (22 atoms, 6 k-points, spin-polarised, light settings): 14 min on 4 vCPUs (Intel Xeon).", "Together these used 3.6 vCPU-hours."]}}